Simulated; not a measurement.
{"formula": "Na10EuSn12", "space_group": "I-43m", "property": "magnetic ordering temperature, exchange couplings and magnons", "method": {"name": "r²SCAN+U (U = 5.4 eV on Eu) linear response, with a classical Monte Carlo", "program": "The DFT code and UppASD 6.0.2", "known_error": "It gave 0.5 to 2.9 times the measured one, and came within a quarter for none."}, "notes": ["The spins are turned slightly, with all the electrons free to relax, and the energy is mapped on E = −Σ J e·e over pairs of unit vectors, so a positive J favours parallel spins.", "The Curie–Weiss temperature is much rougher than an ordering temperature, and can have the wrong sign where couplings compete.", "A coupling's neighbours are the number of such pairs that an atom of its first site has, on average.", "With the same couplings, quantum spins S would have mean-field and Curie–Weiss temperatures (S + 1)/S times as large as these classical ones.", "The model leaves out the spins' dipolar energy, which matters where they order at a few kelvin.", "With a U the couplings and magnons may still be too strong. Classical spins order too low, which can hide that in the temperature.", "The values leave out spin–orbit coupling.", "The remaining notes are on the crystal's structure and ground state.", "r²SCAN puts Eu's filled 4f levels too high, which narrows the gap of a compound of divalent Eu or closes it, and its volume can be 5% too small.", "With spin–orbit coupling a gap in r²SCAN is usually too narrow, so it needn't be nearer the real one than the gap without.", "r²SCAN can choose the wrong magnetic order, or give one to a crystal that really has none."], "caution": "Some of these results are doubtful; see the notes after them.", "structure": {"cell": {"a": 11.233}, "sites": [["Na", "8c", 0.1942, 0.1942, 0.1942], ["Na", "12d", 0.25, 0.5, 0], ["Eu", "2a", 0, 0, 0], ["Sn", "24g", 0.0912, 0.0912, 0.7211]], "relaxed_in": "r²SCAN", "starting_structure": "a measured one from the Crystallography Open Database"}, "values": {"neel_temperature_K": 1.8, "mean_field_temperature_K": 2.3, "curie_weiss_temperature_K": -2.1, "model_keeps_the_order": true, "magnon_bandwidth_meV": 0.18, "mean_spins_with_what_they_induce_μB": {"Eu": 7.0}, "chief_couplings": [{"pair": "Eu–Eu", "distance_Å": 9.73, "neighbours": 8, "spins": "opposed", "J_meV": -0.11}]}, "ground_state": {"method": "r²SCAN", "program": "dft", "energy_above_hull_meV_per_atom": 0, "magnetic_order": "antiferromagnetic"}, "notes_on_the_results": {"notes": ["Europium's couplings are weak, so they can be sensitive to the PAW data, to the U, and to the orbitals on which that acts, which here are orthogonalised pseudo-atomic ones.", "In this calculation it is an insulator.", "All of one atom's couplings add up to: Eu +0.59 meV. In such a sum each counts as positive where it favours this order. The model fades them out between 7 and 14 Å, and each sum is of the faded ones, though the chief couplings are given whole. In the model, parallel spins lie 0.57 meV per spin above this order, with the structure held.", "In the model this order is stable against every small turn, so no spiral, canting or other order lies lower.", "The order's stiffness depends on distant couplings, which fade out of the model between 7 and 14 Å, so the Monte Carlo's figure is rough.", "The magnons are from linear spin-wave theory without anisotropy, and long waves travel at 0.14 km/s. But the long waves depend too much on distant couplings for that to be given as a value.", "The response is on a k-mesh of 27 points, with a smearing of 0.05 eV.", "The remaining notes are on the crystal's structure and ground state.", "The spins lie 9.7 Å or more apart and hardly couple, so they would be paramagnetic at all but the lowest temperatures.", "The ground state's band edges weren't searched for again with spin–orbit coupling, so its gap with that may be too wide.", "At its size, the gap in r²SCAN is typically 20 to 40% too narrow, by our tests, and can be under half the real one."]}, "run_times": {"this_property": ["r²SCAN+U single point (46 atoms, 3×3×3 k-mesh, spin-polarised, light settings): 20 s on 16 vCPUs (AMD EPYC).", "r²SCAN+U single point with exchange couplings (46 atoms, 3×3×3 k-mesh, spin-polarised): 4.0 min on 60 vCPUs (Intel Xeon).", "UppASD, classical Heisenberg Monte Carlo temperature scan with the model's ground state and spin waves (2 spins and 14 couplings per cell, supercells of some thousands of spins): 94 s on 2 vCPUs (AMD EPYC).", "Together these used 4.2 vCPU-hours."]}}